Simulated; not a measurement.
{"formula": "AgVP2S6", "space_group": "P2/c", "property": "infrared spectrum", "method": {"name": "r²SCAN+rVV10, from the harmonic vibrations at Γ and the Born charges, with those charges from Berry phases, and with the electronic permittivity in PBEsol+U (U = 2.4 eV on V)", "program": "dft", "known_error": "In our tests of r²SCAN on 200 measured infrared and Raman lines of 41 crystals, half of the frequencies were within 1.6% and nine in ten within 7%, soft ones worst, but no intensity was compared with a measurement; none of those tests was on a magnet."}, "notes": ["By symmetry, the optical modes are 14Ag + 16Bg, seen in Raman spectra alone; and 13Au + 14Bu, seen in infrared spectra alone.", "Only a few kinds of bond are examined in naming a mode's motion, so it may also stretch others.", "The lines are at their harmonic, transverse frequencies. Stability away from Γ wasn't calculated. Intensities are areas, averaged over directions and for a mole of the formula as it's written. A relative one has the largest as 100, and is null where symmetry forbids the line. Brackets give the direction of the field that is absorbed. Only the main shares of the kinetic energy are given.", "The remaining notes are on the crystal's structure and ground state.", "Without a U, the gap in r²SCAN+rVV10 of a compound with moments on an open d shell can be several times too narrow.", "r²SCAN+rVV10 can choose the wrong magnetic order, or give one to a crystal that really has none."], "caution": "Some of these results are doubtful; see the notes after them.", "structure": {"cell": {"a": 6.768, "b": 10.647, "c": 5.929, "beta": 106.64}, "sites": [["Ag", "2e", 0, 0.0642, 0.25], ["V", "2e", 0, 0.4183, 0.25], ["P", "4g", 0.1705, 0.2529, 0.8004], ["S", "4g", 0.2284, 0.421, 0.9911], ["S", "4g", 0.2402, 0.2694, 0.4883], ["S", "4g", 0.2826, 0.1023, 0.9852]], "relaxed_in": "r²SCAN+rVV10", "starting_structure": "a measured one from the Crystallography Open Database"}, "values": {"infrared_active_lines": 27, "strongest_line_cm-1": 633, "its_intensity_km_per_mol": 955, "total_intensity_km_per_mol": 3496, "highest_polar_longitudinal_frequency_cm-1": 653, "lines": [{"frequency_cm-1": 20, "symmetry": "Bg", "relative_intensity": null, "raman_active": true, "kinetic_energy": "Ag 66%, S 26%"}, {"frequency_cm-1": 33, "symmetry": "Bu (⊥ b)", "relative_intensity": 3, "raman_active": false, "kinetic_energy": "Ag 73%, S 16%"}, {"frequency_cm-1": 34, "symmetry": "Bg", "relative_intensity": null, "raman_active": true, "kinetic_energy": "Ag 88%"}, {"frequency_cm-1": 44, "symmetry": "Bu (⊥ b)", "relative_intensity": 0, "raman_active": false, "kinetic_energy": "Ag 59%, S 23%"}, {"frequency_cm-1": 49, "symmetry": "Ag", "relative_intensity": null, "raman_active": true, "kinetic_energy": "Ag 92%"}, {"frequency_cm-1": 71, "symmetry": "Au (∥ b)", "relative_intensity": 4, "raman_active": false, "kinetic_energy": "Ag 70%, S 18%"}, {"frequency_cm-1": 72, "symmetry": "Bg", "relative_intensity": null, "raman_active": true, "kinetic_energy": "S 47%, Ag 30%, P 18%"}, {"frequency_cm-1": 95, "symmetry": "Bg", "relative_intensity": null, "raman_active": true, "kinetic_energy": "S 56%, P 22%, V 16%", "motion": "shifts PS₃ groups"}, {"frequency_cm-1": 107, "symmetry": "Ag", "relative_intensity": null, "raman_active": true, "kinetic_energy": "S 75%"}, {"frequency_cm-1": 112, "symmetry": "Au (∥ b)", "relative_intensity": 1, "raman_active": false, "kinetic_energy": "S 78%, V 16%"}, {"frequency_cm-1": 119, "symmetry": "Bu (⊥ b)", "relative_intensity": 0, "raman_active": false, "kinetic_energy": "S 90%", "motion": "turns PS₃ groups"}, {"frequency_cm-1": 124, "symmetry": "Bg", "relative_intensity": null, "raman_active": true, "kinetic_energy": "S 51%, V 45%"}, {"frequency_cm-1": 132, "symmetry": "Bu (⊥ b)", "relative_intensity": 2, "raman_active": false, "kinetic_energy": "S 61%, P 16%"}, {"frequency_cm-1": 144, "symmetry": "Au (∥ b)", "relative_intensity": 7, "raman_active": false, "kinetic_energy": "S 87%"}, {"frequency_cm-1": 146, "symmetry": "Ag", "relative_intensity": null, "raman_active": true, "kinetic_energy": "S 78%, V 16%"}, {"frequency_cm-1": 152, "symmetry": "Bu (⊥ b)", "relative_intensity": 13, "raman_active": false, "kinetic_energy": "S 92%", "motion": "turns PS₃ groups"}, {"frequency_cm-1": 154, "symmetry": "Bg", "relative_intensity": null, "raman_active": true, "kinetic_energy": "S 82%", "motion": "turns PS₃ groups"}, {"frequency_cm-1": 156, "symmetry": "Ag", "relative_intensity": null, "raman_active": true, "kinetic_energy": "S 50%, V 46%"}, {"frequency_cm-1": 163, "symmetry": "Ag", "relative_intensity": null, "raman_active": true, "kinetic_energy": "S 68%, P 29%", "motion": "shifts PS₃ groups"}, {"frequency_cm-1": 163, "symmetry": "Bg", "relative_intensity": null, "raman_active": true, "kinetic_energy": "S 81%, P 15%", "motion": "shifts PS₃ groups"}, {"frequency_cm-1": 178, "symmetry": "Bg", "relative_intensity": null, "raman_active": true, "kinetic_energy": "S 61%, V 35%"}, {"frequency_cm-1": 193, "symmetry": "Au (∥ b)", "relative_intensity": 7, "raman_active": false, "kinetic_energy": "S 91%", "motion": "turns PS₃ groups"}, {"frequency_cm-1": 197, "symmetry": "Au (∥ b)", "relative_intensity": 0, "raman_active": false, "kinetic_energy": "S 76%, V 15%"}, {"frequency_cm-1": 202, "symmetry": "Bg", "relative_intensity": null, "raman_active": true, "kinetic_energy": "S 62%, P 19%, V 19%"}, {"frequency_cm-1": 204, "symmetry": "Ag", "relative_intensity": null, "raman_active": true, "kinetic_energy": "S 95%", "motion": "turns PS₃ groups"}, {"frequency_cm-1": 210, "symmetry": "Bu (⊥ b)", "relative_intensity": 4, "raman_active": false, "kinetic_energy": "S 67%, V 17%, P 16%"}, {"frequency_cm-1": 213, "symmetry": "Bu (⊥ b)", "relative_intensity": 10, "raman_active": false, "kinetic_energy": "S 45%, P 34%, V 20%"}, {"frequency_cm-1": 216, "symmetry": "Ag", "relative_intensity": null, "raman_active": true, "kinetic_energy": "S 76%, P 19%"}, {"frequency_cm-1": 224, "symmetry": "Bg", "relative_intensity": null, "raman_active": true, "kinetic_energy": "S 53%, P 27%, V 20%"}, {"frequency_cm-1": 230, "symmetry": "Bu (⊥ b)", "relative_intensity": 2, "raman_active": false, "kinetic_energy": "S 57%, P 27%, V 15%"}, {"frequency_cm-1": 231, "symmetry": "Au (∥ b)", "relative_intensity": 4, "raman_active": false, "kinetic_energy": "S 74%, P 23%"}, {"frequency_cm-1": 253, "symmetry": "Ag", "relative_intensity": null, "raman_active": true, "kinetic_energy": "S 95%"}, {"frequency_cm-1": 255, "symmetry": "Au (∥ b)", "relative_intensity": 0, "raman_active": false, "kinetic_energy": "S 83%", "motion": "bends PS₃ groups"}, {"frequency_cm-1": 261, "symmetry": "Bu (⊥ b)", "relative_intensity": 5, "raman_active": false, "kinetic_energy": "S 90%", "motion": "bends PS₃ groups"}, {"frequency_cm-1": 276, "symmetry": "Ag", "relative_intensity": null, "raman_active": true, "kinetic_energy": "S 87%"}, {"frequency_cm-1": 283, "symmetry": "Au (∥ b)", "relative_intensity": 18, "raman_active": false, "kinetic_energy": "S 84%"}, {"frequency_cm-1": 284, "symmetry": "Bg", "relative_intensity": null, "raman_active": true, "kinetic_energy": "S 82%", "motion": "bends PS₃ groups"}, {"frequency_cm-1": 294, "symmetry": "Ag", "relative_intensity": null, "raman_active": true, "kinetic_energy": "S 87%", "motion": "bends PS₃ groups"}, {"frequency_cm-1": 295, "symmetry": "Bg", "relative_intensity": null, "raman_active": true, "kinetic_energy": "S 66%, V 23%"}, {"frequency_cm-1": 305, "symmetry": "Au (∥ b)", "relative_intensity": 9, "raman_active": false, "kinetic_energy": "S 82%", "motion": "bends PS₃ groups"}, {"frequency_cm-1": 308, "symmetry": "Bg", "relative_intensity": null, "raman_active": true, "kinetic_energy": "S 71%, V 27%"}, {"frequency_cm-1": 309, "symmetry": "Bu (⊥ b)", "relative_intensity": 37, "raman_active": false, "kinetic_energy": "S 62%, V 33%"}, {"frequency_cm-1": 326, "symmetry": "Bu (⊥ b)", "relative_intensity": 5, "raman_active": false, "kinetic_energy": "S 52%, V 45%"}, {"frequency_cm-1": 368, "symmetry": "Au (∥ b)", "relative_intensity": 4, "raman_active": false, "kinetic_energy": "S 82%, P 17%"}, {"frequency_cm-1": 374, "symmetry": "Ag", "relative_intensity": null, "raman_active": true, "kinetic_energy": "S 82%, P 18%"}, {"frequency_cm-1": 421, "symmetry": "Bu (⊥ b)", "relative_intensity": 1, "raman_active": false, "kinetic_energy": "S 69%, P 30%", "motion": "stretches P–S"}, {"frequency_cm-1": 426, "symmetry": "Bg", "relative_intensity": null, "raman_active": true, "kinetic_energy": "S 71%, P 28%", "motion": "stretches P–S"}, {"frequency_cm-1": 508, "symmetry": "Ag", "relative_intensity": null, "raman_active": true, "kinetic_energy": "P 64%, S 34%", "motion": "stretches P–S antisymmetrically"}, {"frequency_cm-1": 512, "symmetry": "Au (∥ b)", "relative_intensity": 16, "raman_active": false, "kinetic_energy": "P 68%, S 31%", "motion": "stretches P–S antisymmetrically"}, {"frequency_cm-1": 518, "symmetry": "Bu (⊥ b)", "relative_intensity": 74, "raman_active": false, "kinetic_energy": "P 57%, S 43%", "motion": "stretches P–S antisymmetrically"}, {"frequency_cm-1": 525, "symmetry": "Bg", "relative_intensity": null, "raman_active": true, "kinetic_energy": "P 58%, S 40%", "motion": "stretches P–S antisymmetrically"}, {"frequency_cm-1": 545, "symmetry": "Ag", "relative_intensity": null, "raman_active": true, "kinetic_energy": "P 73%, S 27%", "motion": "stretches P–S"}, {"frequency_cm-1": 549, "symmetry": "Au (∥ b)", "relative_intensity": 0, "raman_active": false, "kinetic_energy": "P 69%, S 30%", "motion": "stretches P–S antisymmetrically"}, {"frequency_cm-1": 618, "symmetry": "Bg", "relative_intensity": null, "raman_active": true, "kinetic_energy": "P 60%, S 40%", "motion": "stretches P–S antisymmetrically"}, {"frequency_cm-1": 621, "symmetry": "Bu (⊥ b)", "relative_intensity": 40, "raman_active": false, "kinetic_energy": "P 59%, S 41%", "motion": "stretches P–S antisymmetrically"}, {"frequency_cm-1": 633, "symmetry": "Au (∥ b)", "relative_intensity": 100, "raman_active": false, "kinetic_energy": "P 62%, S 38%", "motion": "stretches P–S antisymmetrically"}, {"frequency_cm-1": 653, "symmetry": "Ag", "relative_intensity": null, "raman_active": true, "kinetic_energy": "P 61%, S 39%", "motion": "stretches P–S antisymmetrically"}]}, "ground_state": {"method": "r²SCAN+rVV10", "program": "dft", "energy_above_hull_meV_per_atom": 0, "magnetic_order": "antiferromagnetic"}, "notes_on_the_results": {"notes": ["HSE06 gave no electronic permittivity. The response to a field didn't converge with the k-points of our usual mesh, and no finer one was run. So PBEsol stood in for HSE06, with a U of 2.4 eV on V. In our tests PBEsol+U's value was 8 to 34% above HSE06's in seven magnets, and 81% in one with a narrow gap, so it doesn't compare well with another crystal's in HSE06.", "The Born charges, as means over directions and each element's atoms, are 1.38 for Ag, 2.29 for V, 2.39 for P and −1.41 for S. A line's dipole needn't follow from the mean Born charges, since their principal values run from 0.74 to 1.93 for Ag, from 0.96 to 3.08 for V, from 0.46 to 3.83 for P and from −3.22 to −0.40 for S.", "The lowest vibration at Γ, at 20 cm⁻¹, is too near zero to tell whether the crystal would distort.", "The remaining notes are on the crystal's structure and ground state.", "Against the structure on which the magnetic orders were first compared, the lowest one's relaxation strains the crystal by up to 1.6% and shifts atoms by up to 0.13 Å."]}, "run_times": {"this_property": ["r²SCAN+rVV10 finite-difference Γ-point phonons with their ground state (20 atoms, 100 k-points, spin-polarised): 1.7 h on 16 vCPUs (AMD EPYC).", "r²SCAN+rVV10 single point with Berry-phase polarisation, 31 runs (20 atoms, 168 k-points, spin-polarised): 3.8 to 7.2 min each on 16 vCPUs (AMD EPYC), summing to 2.7 h.", "HSE06 single point (20 atoms, 24 k-points, spin-polarised): 2.1 min on 16 vCPUs (AMD EPYC).", "HSE06 DFPT permittivity and Born charges with their ground state (20 atoms, 24 k-points, spin-polarised): 54 min on 32 vCPUs (AMD EPYC).", "PBEsol+U single point, 4 runs (20 atoms, spin-polarised): from 17 s (12 k-points, light settings) to 31 s (24 k-points) on 4 vCPUs (AMD EPYC), summing to 94 s.", "PBEsol+U single point (20 atoms, 100 k-points, spin-polarised): 23 s on 16 vCPUs (AMD EPYC).", "PBEsol+U search for the lowest filling of the orbitals, 2 runs (20 atoms, 8 k-points, spin-polarised, light settings): 15 to 40 s each on 4 vCPUs (AMD EPYC).", "PBEsol+U single point with band energies, 3 runs (20 atoms, 100 k-points, spin-polarised): from 32 s (bands at 26 k-points) to 53 s (bands at 114 k-points) on 16 vCPUs (AMD EPYC), summing to 1.9 min.", "PBEsol+U DFPT permittivity and Born charges with their ground state (20 atoms, 100 k-points, 600-point k-mesh for the field's response in a reduced basis, spin-polarised): 8.4 min on 32 vCPUs (AMD EPYC).", "Together these used 104 vCPU-hours."]}}